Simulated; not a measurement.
{"material": "K₀.₅Na₀.₅TaO₃/Sr₀.₅Pb₀.₅Hf₀.₅Ti₀.₅O₃ on SrTiO₃(001)", "family": "junctions of perovskite oxides", "design": {"substrate": "SrTiO3", "face": "001", "first": "K0.5Na0.5TaO3", "second": "Sr0.5Pb0.5Hf0.5Ti0.5O3"}, "junction": "K₀.₅Na₀.₅TaO₃/Sr₀.₅Pb₀.₅Hf₀.₅Ti₀.₅O₃ on SrTiO₃(001)", "structure": "perovskite", "substrate": "SrTiO₃", "face": "(001)", "method": {"program": "dft", "version": "0.2.0 for most permittivities and relaxations of superlattices", "settings": "PAW at 520 eV. Each layer is relaxed in r²SCAN as a strained bulk crystal. Its band edges are those of a dielectric-dependent hybrid, which is PBE0 with its share of exact exchange set once to the inverse of the layer's electronic permittivity in r²SCAN. r²SCAN adds the shifts from a finer k-mesh and from spin–orbit coupling. The potentials at the atoms of an r²SCAN superlattice line up the two layers, whose middles are held while the interfaces relax, and the barriers are the mean of its two interfaces'."}, "check_against_measurements": {"summary": "The barrier for holes was compared with five measured junctions (Schafranek et al., 2011; Treske et al., 2015; Baniecki et al., 2017; Kim et al., 2019; Hoffmann et al., 2026), which are too few for a verdict. Two of the five are photoemission values that their authors think 0.3 and 0.4 eV too small, and two more junctions were left out since laboratories disagree. Its mean error was 0.58 eV in a value, more than the measured values' mean size of 0.34 eV, and 0.43 eV in a change between two junctions, which beats predicting no change (0.73 eV) only through one of the five. Two barriers calculated as 1.1 eV were measured as 0.16 and 0.30 eV, and one calculated as −0.54 eV as 0.15 eV. HSE06, which hadn't been chosen beforehand, did better on the same five, with 0.37 eV in a value and 0.16 eV in a change. The barrier for electrons did worse than predicting no change, with a mean error of 1.2 eV on six junctions, whose values were derived from valence offsets and gaps, or from tunnelling fits that their authors call underestimates (Kim et al., 2017 and 2019; Cho et al., 2021). Alloys and the gaps are unchecked.", "properties": {"barrier for holes": {"bar": "missed, with too few cases, an error in a change of 0.43 eV, against a bar of 0.35 and 0.73 for predicting no change, and an error in a value of 0.58 eV, against a bar of 0.17", "least_change_taken_as_resolved": "0.75 eV"}}, "failed": {"barrier for electrons": "an error in a change of 0.83 eV, against a bar of 0.13 and 0.27 for predicting no change"}}, "warnings": "An alloy is one small ordered cell, the interfaces are undoped, and the atoms don't vibrate. Whether a layer could be grown, or would relax its strain, separate or take another structure, is untested. Each bulk layer keeps a centre of inversion, so a ferroelectric is calculated unpolarised. The superlattice's free planes can polarise. In five junctions with a titanate, barring their moves in the plane changed the r²SCAN line-up by up to 0.05 eV. Relaxed in the DFT code's r²SCAN, eleven alloys' lattice constants lay from 0.1% below to 0.8% above the interpolated ones, so an alloy's strains can be out by that much. Two B cations in equal amounts are in rock-salt order, whose gap may be far from a random alloy's. The layers share an AO plane at one interface and a BO₂ plane at the other, and the barriers are the mean of the two. Those planes leave no charge even where the cations' valences differ, so any electron gas is left out.", "definitions": "The barrier for electrons is the second layer's conduction edge less the first's, and that for holes is the first's valence edge less the second's. Of the four methods, the last is the result, and the only one that the check against measurements speaks of. The substrate only sets the lattice in the plane. Strain is positive under tension, against a lattice that in an alloy is interpolated linearly between calculated ones.", "barriers_from_the_first_layer_into_the_second_eV": {"r²SCAN": {"electrons": 0.483, "holes": -0.887}, "HSE06": {"electrons": 0.662, "holes": -1.166}, "dielectric-dependent hybrid": {"electrons": 0.518, "holes": -1.273}, "that hybrid with spin–orbit coupling": {"electrons": 0.631, "holes": -1.286}}, "calculated_alignment": "staggered (type II)", "layers": [{"material": "K₀.₅Na₀.₅TaO₃", "is_an_ordered_model_of_an_alloy": true, "strains_along_the_cell_vectors_in_the_plane_percent": [-0.77, -0.77], "principal_strains_in_the_plane_percent": [-0.77, -0.77], "strain_along_the_growth_percent": 1.34, "mean_bonds_A": {"Ta–O": 1.974}, "mean_B_O_B_angles_degrees": {"in the plane": 168.3, "across the plane": 180.0}, "electronic_permittivity_r2scan": 4.78, "share_of_exact_exchange": 0.209, "orbitals_of_the_edges_r2scan": {"valence": {"O 2p": 0.999}, "conduction": {"O 2p": 0.012, "Ta 5d": 0.988}}, "gap_eV": {"r²SCAN": 2.805, "HSE06": 3.76, "dielectric-dependent hybrid": 4.149, "that hybrid with spin–orbit coupling": 4.009}, "structure_before_relaxing_A": {"symbols": ["O", "O", "O", "O", "O", "O", "O", "O", "O", "O", "O", "O", "Ta", "Ta", "Ta", "Ta", "K", "Na", "K", "Na"], "cell": [[5.524, 0.0, 0.0], [0.0, 5.524, 0.0], [0.0, 0.0, 7.909714]], "positions": [[1.2429, 1.5191, -0.197741], [4.0049, 1.2429, 0.197741], [1.5191, 4.2811, -0.197741], [4.2811, 4.0049, 0.197741], [0.276203, 0.0, 1.977429], [2.485797, 2.762, 1.977429], [1.5191, 1.2429, 4.152598], [4.2811, 1.5191, 3.757116], [1.2429, 4.0049, 4.152598], [4.0049, 4.2811, 3.757116], [-0.276203, 0.0, 5.932286], [3.038203, 2.762, 5.932286], [0.0, 0.0, 0.0], [2.762, 2.762, 0.0], [0.0, 0.0, 3.954857], [2.762, 2.762, 3.954857], [2.762, 0.0, 1.977429], [0.0, 2.762, 1.977429], [2.762, 0.0, 5.932286], [0.0, 2.762, 5.932286]]}, "structure_after_relaxing_A": {"symbols": ["O", "O", "O", "O", "O", "O", "O", "O", "O", "O", "O", "O", "Ta", "Ta", "Ta", "Ta", "K", "Na", "K", "Na"], "cell": [[5.524, 0.0, 0.0], [0.0, 5.524, 0.0], [0.0, -4e-05, 7.978553]], "positions": [[1.226007, 1.535953, 7.9787], [4.015701, 1.253702, -0.0001], [1.508299, 4.270257, 7.978653], [4.297993, 3.988006, -0.000147], [-0.000165, -1e-05, 1.994638], [2.762197, 2.76199, 1.994638], [1.508299, 1.253682, 3.989176], [4.297993, 1.535973, 3.989424], [1.226007, 3.987986, 3.989129], [4.015701, 4.270278, 3.989376], [5.524165, -3e-05, 5.983914], [2.761803, 2.76197, 5.983914], [0.0, 0.0, -0.0], [2.762, 2.762, -0.0], [0.0, -2e-05, 3.989276], [2.762, 2.76198, 3.989276], [2.761964, -1e-05, 1.994638], [-5e-05, 2.76199, 1.994638], [2.762036, -3e-05, 5.983914], [5e-05, 2.76197, 5.983914]]}}, {"material": "Sr₀.₅Pb₀.₅Hf₀.₅Ti₀.₅O₃", "is_an_ordered_model_of_an_alloy": true, "strains_along_the_cell_vectors_in_the_plane_percent": [-2.57, -2.57], "principal_strains_in_the_plane_percent": [-2.57, -2.57], "strain_along_the_growth_percent": 2.64, "mean_bonds_A": {"Hf–O": 2.064, "Ti–O": 1.958}, "mean_B_O_B_angles_degrees": {"in the plane": 158.6, "across the plane": 180.0}, "electronic_permittivity_r2scan": 5.65, "share_of_exact_exchange": 0.177, "orbitals_of_the_edges_r2scan": {"valence": {"O 2p": 0.742, "Pb 6s": 0.254}, "conduction": {"O 2p": 0.029, "Hf 5d": 0.198, "Ti 3d": 0.758, "Pb 6p": 0.014}}, "gap_eV": {"r²SCAN": 2.401, "HSE06": 3.257, "dielectric-dependent hybrid": 3.395, "that hybrid with spin–orbit coupling": 3.354}, "structure_before_relaxing_A": {"symbols": ["O", "O", "O", "O", "O", "O", "O", "O", "O", "O", "O", "O", "Hf", "Ti", "Ti", "Hf", "Sr", "Pb", "Sr", "Pb"], "cell": [[5.524, 0.0, 0.0], [0.0, 5.524, 0.0], [0.0, 0.0, 8.145502]], "positions": [[1.2429, 1.5191, -0.203627], [4.0049, 1.2429, 0.203627], [1.5191, 4.2811, -0.203627], [4.2811, 4.0049, 0.203627], [0.276214, 0.0, 2.036375], [2.485786, 2.762, 2.036375], [1.5191, 1.2429, 4.276378], [4.2811, 1.5191, 3.869124], [1.2429, 4.0049, 4.276378], [4.0049, 4.2811, 3.869124], [-0.276214, 0.0, 6.109126], [3.038214, 2.762, 6.109126], [0.0, 0.0, 0.0], [2.762, 2.762, 0.0], [0.0, 0.0, 4.072751], [2.762, 2.762, 4.072751], [2.762, 0.0, 2.036375], [0.0, 2.762, 2.036375], [2.762, 0.0, 6.109126], [0.0, 2.762, 6.109126]]}, "structure_after_relaxing_A": {"symbols": ["O", "O", "O", "O", "O", "O", "O", "O", "O", "O", "O", "O", "Hf", "Ti", "Ti", "Hf", "Sr", "Pb", "Sr", "Pb"], "cell": [[5.524, 0.0, 0.0], [0.0, 5.524, 0.0], [-0.000401, -5.2e-05, 8.230517]], "positions": [[1.17476, 1.672047, 8.231044], [3.827953, 1.147862, 6e-05], [1.695646, 4.376086, 8.230457], [4.348838, 3.8519, -0.000527], [-0.000334, -0.000586, 2.099509], [2.76189, 2.762418, 2.015672], [1.613735, 1.066088, 4.114673], [4.4337, 1.586593, 4.115199], [1.089898, 3.937355, 4.115317], [3.909864, 4.45786, 4.115843], [5.523933, 0.000534, 6.131007], [2.761708, 2.76153, 6.214844], [0.0, 0.0, 0.0], [2.762, 2.762, 0.0], [-0.000201, -2.6e-05, 4.115258], [2.761799, 2.761974, 4.115258], [2.761909, -1.6e-05, 2.057845], [-0.000326, 2.762449, 2.057495], [2.76169, -3.7e-05, 6.172671], [-7.5e-05, 2.761499, 6.173022]]}}], "superlattice": {"thicknesses_A": {"K₀.₅Na₀.₅TaO₃": 21.9, "Sr₀.₅Pb₀.₅Hf₀.₅Ti₀.₅O₃": 26.7}, "atoms_held": [1, 3, 6, 8, 11, 14, 17, 20, 23, 26, 29, 31, 34, 36, 39, 42, 45, 48, 51, 53, 56, 59, 63, 66, 70, 73, 76, 79, 82, 85, 89, 92, 95, 98, 102, 105, 108, 111, 115, 118], "structure_before_relaxing_A": {"symbols": ["O", "O", "O", "O", "O", "O", "O", "O", "O", "O", "O", "O", "O", "O", "O", "O", "O", "O", "O", "O", "O", "O", "O", "O", "O", "O", "O", "O", "O", "O", "O", "O", "O", "Ta", "Ta", "Ta", "Ta", "Ta", "Ta", "Ta", "Ta", "Ta", "Ta", "Ta", "K", "K", "K", "Na", "Na", "Na", "K", "K", "Na", "Na", "Na", "O", "O", "O", "O", "O", "O", "O", "O", "O", "O", "O", "O", "O", "O", "O", "O", "O", "O", "O", "O", "O", "O", "O", "O", "O", "O", "O", "O", "O", "O", "O", "O", "O", "O", "O", "O", "O", "O", "O", "Hf", "Hf", "Hf", "Ti", "Ti", "Ti", "Ti", "Ti", "Ti", "Ti", "Hf", "Hf", "Hf", "Sr", "Sr", "Sr", "Pb", "Pb", "Pb", "Sr", "Sr", "Sr", "Sr", "Pb", "Pb", "Pb"], "cell": [[5.524, 0.0, 0.0], [0.0, 5.524, 0.0], [-0.001303, -0.000279, 48.690201]], "positions": [[1.226007, 1.535993, 0.000147], [1.226007, 1.535953, 7.9787], [1.226007, 1.535913, 15.957253], [4.015701, 1.253662, 7.978453], [4.015701, 1.253622, 15.957006], [1.508299, 4.270297, 0.0001], [1.508299, 4.270257, 7.978653], [1.508299, 4.270217, 15.957206], [4.297993, 3.987966, 7.978406], [4.297993, 3.987926, 15.956959], [5.523835, -1e-05, 1.994638], [-0.000165, -5e-05, 9.973191], [-0.000165, -9e-05, 17.951744], [2.762197, 2.76199, 1.994638], [2.762197, 2.76195, 9.973191], [2.762197, 2.76191, 17.951744], [1.508299, 1.253682, 3.989176], [1.508299, 1.253642, 11.967729], [1.508299, 1.253602, 19.946282], [4.297993, 1.535973, 3.989424], [4.297993, 1.535933, 11.967977], [4.297993, 1.535893, 19.94653], [1.226007, 3.987986, 3.989129], [1.226007, 3.987946, 11.967682], [1.226007, 3.987906, 19.946235], [4.015701, 4.270278, 3.989376], [4.015701, 4.270238, 11.967929], [4.015701, 4.270198, 19.946482], [0.000165, -3e-05, 5.983914], [0.000165, -7e-05, 13.962467], [2.761803, 2.76197, 5.983914], [2.761803, 2.76193, 13.962467], [2.761803, 2.76189, 21.94102], [0.0, 0.0, 0.0], [0.0, -4e-05, 7.978553], [0.0, -8e-05, 15.957106], [2.762, 2.76196, 7.978553], [2.762, 2.76192, 15.957106], [0.0, -2e-05, 3.989276], [0.0, -6e-05, 11.967829], [0.0, -0.0001, 19.946382], [2.762, 2.76198, 3.989276], [2.762, 2.76194, 11.967829], [2.762, 2.7619, 19.946382], [2.761964, -1e-05, 1.994638], [2.761964, -5e-05, 9.973191], [2.761964, -9e-05, 17.951744], [-5e-05, 2.76199, 1.994638], [-5e-05, 2.76195, 9.973191], [-5e-05, 2.76191, 17.951744], [2.762036, -3e-05, 5.983914], [2.762036, -7e-05, 13.962467], [5e-05, 2.76197, 5.983914], [5e-05, 2.76193, 13.962467], [5e-05, 2.76189, 21.94102], [1.175061, 1.671976, 23.999177], [1.17466, 1.671924, 32.229694], [1.174259, 1.671872, 40.460211], [3.827853, 1.147739, 23.99871], [3.827452, 1.147687, 32.229227], [3.827051, 1.147635, 40.459744], [3.827953, 1.147862, 6e-05], [1.695947, 4.376015, 23.99859], [1.695546, 4.375963, 32.229107], [1.695145, 4.375911, 40.459624], [4.348738, 3.851777, 23.998123], [4.348337, 3.851725, 32.22864], [4.347936, 3.851673, 40.459157], [4.347535, 3.851621, 48.689674], [-0.000434, 5.523291, 26.098159], [-0.000835, 5.523239, 34.328676], [5.522764, 5.523187, 42.559193], [2.76179, 2.762295, 26.014322], [2.761389, 2.762243, 34.244839], [2.760988, 2.762191, 42.475356], [1.613635, 1.065965, 28.113323], [1.613234, 1.065913, 36.34384], [1.612833, 1.065861, 44.574357], [4.4336, 1.58647, 28.113849], [4.433199, 1.586418, 36.344366], [4.432798, 1.586366, 44.574883], [1.089798, 3.937232, 28.113967], [1.089397, 3.93718, 36.344484], [1.088996, 3.937128, 44.575001], [3.909764, 4.457737, 28.114493], [3.909363, 4.457685, 36.34501], [3.908962, 4.457633, 44.575527], [0.000234, 0.000463, 21.89914], [-0.000167, 0.000411, 30.129657], [-0.000568, 0.000359, 38.360174], [-0.000969, 0.000307, 46.590691], [2.761608, 2.761407, 30.213494], [2.761207, 2.761355, 38.444011], [2.760806, 2.761303, 46.674528], [-0.0001, -0.000123, 23.99865], [-0.000501, -0.000175, 32.229167], [-0.000902, -0.000227, 40.459684], [2.7619, 2.761877, 23.99865], [2.761499, 2.761825, 32.229167], [2.761098, 2.761773, 40.459684], [2.762, 2.762, 0.0], [-0.000301, -0.000149, 28.113908], [-0.000702, -0.000201, 36.344425], [-0.001103, -0.000253, 44.574942], [2.761699, 2.761851, 28.113908], [2.761298, 2.761799, 36.344425], [2.760897, 2.761747, 44.574942], [2.761809, -0.000139, 26.056495], [2.761408, -0.000191, 34.287012], [2.761007, -0.000243, 42.517529], [-0.000426, 2.762326, 26.056145], [-0.000827, 2.762274, 34.286662], [5.522772, 2.762222, 42.517179], [2.761991, -0.000108, 21.940804], [2.76159, -0.00016, 30.171321], [2.761189, -0.000212, 38.401838], [2.760788, -0.000264, 46.632355], [-0.000175, 2.761376, 30.171672], [-0.000576, 2.761324, 38.402189], [-0.000977, 2.761272, 46.632706]]}, "structure_after_relaxing_A": {"symbols": ["O", "O", "O", "O", "O", "O", "O", "O", "O", "O", "O", "O", "O", "O", "O", "O", "O", "O", "O", "O", "O", "O", "O", "O", "O", "O", "O", "O", "O", "O", "O", "O", "O", "Ta", "Ta", "Ta", "Ta", "Ta", "Ta", "Ta", "Ta", "Ta", "Ta", "Ta", "K", "K", "K", "Na", "Na", "Na", "K", "K", "Na", "Na", "Na", "O", "O", "O", "O", "O", "O", "O", "O", "O", "O", "O", "O", "O", "O", "O", "O", "O", "O", "O", "O", "O", "O", "O", "O", "O", "O", "O", "O", "O", "O", "O", "O", "O", "O", "O", "O", "O", "O", "O", "Hf", "Hf", "Hf", "Ti", "Ti", "Ti", "Ti", "Ti", "Ti", "Ti", "Hf", "Hf", "Hf", "Sr", "Sr", "Sr", "Pb", "Pb", "Pb", "Sr", "Sr", "Sr", "Sr", "Pb", "Pb", "Pb"], "cell": [[5.524, 0.0, 0.0], [0.0, 5.524, 0.0], [-0.001303, -0.000279, 48.690201]], "positions": [[1.297964, 1.476936, -0.045808], [1.226007, 1.535953, 7.9787], [1.229884, 1.530219, 15.962031], [4.015701, 1.253662, 7.978453], [4.022572, 1.258787, 15.954549], [1.480203, 4.226694, -0.080623], [1.508299, 4.270257, 7.978653], [1.501608, 4.265403, 15.954373], [4.297993, 3.987966, 7.978406], [4.294026, 3.993777, 15.962234], [5.522892, -0.00182, 1.97695], [-0.000165, -5e-05, 9.973191], [-4.8e-05, -0.00035, 17.954543], [2.761962, 2.7618, 1.975142], [2.762197, 2.76195, 9.973191], [2.761177, 2.762157, 17.958512], [1.51272, 1.246508, 3.973867], [1.508299, 1.253642, 11.967729], [1.607925, 1.151328, 20.006177], [4.304805, 1.539616, 3.975976], [4.297993, 1.535933, 11.967977], [4.361155, 1.598559, 19.940177], [1.219165, 3.984622, 3.975438], [1.226007, 3.987946, 11.967682], [1.162435, 3.925538, 19.941056], [4.011591, 4.27846, 3.974356], [4.015701, 4.270238, 11.967929], [3.915437, 4.372814, 20.00575], [0.000323, -0.000353, 5.977974], [0.000165, -7e-05, 13.962467], [2.761618, 2.762204, 5.976918], [2.761803, 2.76193, 13.962467], [2.762325, 2.762246, 21.930142], [0.003804, 0.00867, 0.015863], [-0.0, -4e-05, 7.978553], [-2.7e-05, -0.000101, 15.947764], [2.762, 2.76196, 7.978553], [2.761866, 2.761946, 15.972075], [0.001366, 0.001796, 3.996013], [0.0, -6e-05, 11.967829], [-0.000505, 0.000224, 19.941453], [2.76354, 2.763761, 3.957624], [2.762, 2.76194, 11.967829], [2.761423, 2.762266, 19.992713], [2.763248, 0.002341, 1.945047], [2.761964, -5e-05, 9.973191], [2.761878, 8.7e-05, 17.931678], [0.009067, 2.773014, 1.968302], [-5e-05, 2.76195, 9.973191], [0.00018, 2.762384, 17.920281], [2.762416, 0.000621, 5.976629], [2.762036, -7e-05, 13.962467], [0.001055, 2.763655, 5.973598], [5e-05, 2.76193, 13.962467], [-0.002131, 2.761952, 22.072981], [1.192102, 1.660627, 23.948699], [1.17466, 1.671924, 32.229694], [1.174661, 1.670777, 40.469582], [3.834541, 1.155501, 24.01731], [3.827452, 1.147687, 32.229227], [3.827751, 1.146793, 40.468801], [4.036275, 1.28769, -0.086253], [1.689962, 4.367772, 24.017046], [1.695546, 4.375963, 32.229107], [1.694891, 4.376086, 40.469764], [4.332573, 3.862583, 23.951779], [4.348337, 3.851725, 32.22864], [4.347853, 3.852539, 40.470296], [4.223195, 4.041062, 48.644669], [0.000817, 5.523865, 26.094556], [-0.000835, 5.523239, 34.328676], [5.523724, 5.525631, 42.578217], [2.761806, 2.760619, 26.003366], [2.761389, 2.762243, 34.244839], [2.761652, 2.760079, 42.491086], [1.614364, 1.065811, 28.113434], [1.613234, 1.065913, 36.34384], [1.614808, 1.058391, 44.6029], [4.432755, 1.585919, 28.101017], [4.433199, 1.586418, 36.344366], [4.441208, 1.588671, 44.601347], [1.090509, 3.937364, 28.101241], [1.089397, 3.93718, 36.344484], [1.07997, 3.931693, 44.595316], [3.909232, 4.457102, 28.112746], [3.909363, 4.457685, 36.34501], [3.908168, 4.464242, 44.601268], [-0.001185, -0.000666, 21.909541], [-0.000198, -0.000227, 30.127194], [-0.000568, 0.000359, 38.360174], [0.001008, -0.010729, 46.649605], [2.761475, 2.761687, 30.208507], [2.761207, 2.761355, 38.444011], [2.752734, 2.764452, 46.682112], [0.000172, -0.000327, 24.005401], [-0.000501, -0.000175, 32.229167], [-0.000616, -0.000586, 40.463122], [2.761917, 2.761465, 24.018164], [2.761499, 2.761825, 32.229167], [2.761215, 2.761173, 40.475329], [2.770124, 2.770418, 0.04885], [-0.000174, -0.000159, 28.110701], [-0.000702, -0.000201, 36.344425], [0.000244, 0.001595, 44.582463], [2.761486, 2.761616, 28.113723], [2.761298, 2.761799, 36.344425], [2.762861, 2.762493, 44.610582], [2.761703, -0.000179, 26.063275], [2.761408, -0.000191, 34.287012], [2.761437, -0.0003, 42.533999], [-0.000983, 2.761942, 25.998934], [-0.000827, 2.762274, 34.286662], [5.523393, 2.761005, 42.535753], [2.761541, 0.000212, 22.055203], [2.76179, -0.000442, 30.170689], [2.761189, -0.000212, 38.401838], [2.764182, 0.003452, 46.684796], [-0.000135, 2.761747, 30.158736], [-0.000576, 2.761324, 38.402189], [0.011036, 2.776199, 46.669153]]}}, "run_times": ["r²SCAN relaxation of a strained layer in the DFT code, 4 runs (20 atoms): 28 to 103 s each on 16 vCPUs (AMD EPYC, Intel Xeon).", "r²SCAN bands and permittivity of a strained layer in the DFT code, 2 runs (20 atoms): 89 to 109 s each on 16 vCPUs (AMD EPYC).", "r²SCAN, HSE06, dielectric-dependent hybrid and spin–orbit levels of a strained layer in the DFT code, 2 runs (20 atoms): 134 to 213 s each on 16 vCPUs (AMD EPYC, Intel Xeon).", "r²SCAN relaxation of the superlattice (120 atoms): 378 s on 16 vCPUs (Intel Xeon)."]}